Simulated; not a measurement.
{"formula": "MgZnO2", "space_group": "P3m1", "property": "electric field gradients and quadrupole couplings", "method": {"name": "r²SCAN", "program": "dft", "known_error": "In our tests on 74 crystals, 83 quadrupole couplings of various elements lay typically 10% from the measured ones, and within 25% four times in five, though small ones can be far off."}, "notes": ["The gradients are for atoms at rest. Vzz is the tensor's principal value of largest size. A coupling is the size of eQVzz/h, for the isotope's tabulated quadrupole moment Q (Stone, IAEA, INDC(NDS)-0833, 2021). A site's number counts its element's sites in the structure's order.", "The remaining notes are on the crystal's structure and ground state.", "The gap of an oxide of Zn, Cd, In or tetravalent Sn in r²SCAN is often half the real one."], "caution": "The crystal's structure or ground state is in some doubt; see the notes after the results.", "values": {"sites": {"Mg": {"Vzz_1e21_V_per_m2": 1.71, "asymmetry": 0.0, "isotope": "25Mg", "quadrupole_coupling_size_MHz": 8.21, "highest_NQR_line_MHz": 2.46}, "Zn": {"Vzz_1e21_V_per_m2": -8.23, "asymmetry": 0.0, "Vzz_axis": "along c (towards a neighbouring O)", "isotope": "67Zn", "quadrupole_coupling_size_MHz": 24.3, "highest_NQR_line_MHz": 7.28}, "O1": {"Vzz_1e21_V_per_m2": 6.2, "asymmetry": 0.0, "isotope": "17O", "quadrupole_coupling_size_MHz": 3.84, "highest_NQR_line_MHz": 1.15}, "O2": {"Vzz_1e21_V_per_m2": -1.92, "asymmetry": 0.0, "isotope": "17O", "quadrupole_coupling_size_MHz": 1.19, "highest_NQR_line_MHz": 0.357}}}, "structure": {"cell": {"a": 3.092, "c": 5.162}, "sites": [["Mg", "1a", 0, 0, 0], ["Zn", "1b", "1/3", "2/3", 0.4734], ["O", "1b", "1/3", "2/3", 0.834], ["O", "1c", "2/3", "1/3", 0.2823]], "relaxed_in": "r²SCAN", "starting_structure": "a calculated one from the Alexandria database"}, "ground_state": {"method": "r²SCAN", "program": "dft", "energy_above_hull_meV_per_atom": 89, "magnetic_order": "none"}, "notes_on_the_results": {"notes": ["The remaining notes are on the crystal's structure and ground state.", "Another structure of this formula, one from the Materials Project in space group R-3m, lies 39 meV per atom below the crystal."]}, "run_times": {"this_property": ["r²SCAN single point with electric field gradients (4 atoms, 1,029 k-points): 5 s on 4 vCPUs (AMD EPYC)."]}}